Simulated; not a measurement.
{"formula": "ZnMnTeO6", "space_group": "P-31c", "property": "refractive index and optical absorption", "method": {"name": "r²SCAN+U by independent particles, moved to HSE06's gap, without excitons, local fields, phonons or spin–orbit coupling", "program": "dft", "known_error": "We have no test on magnets, and in our tests on 54 other crystals with direct gaps over 1.2 eV, it missed the refractive index measured below the gap by 3% on average."}, "notes": ["In a magnet one shift for all transitions is crude, and those within an ion's own shell, which colour many such crystals, are missing. If p, d or f levels of Te form a band edge, spin–orbit coupling mixes them, which can brighten a weak or forbidden transition, though not one that parity forbids, and can shrink the spread between polarisations.", "The onsets share the error of HSE06's gap. In our tests on 44 magnetic insulators of 3d metals, HSE06 missed the measured gap, mostly an edge of absorption, by 0.7 eV on average, and was usually too wide.", "The remaining notes are on the crystal's structure and ground state.", "In our tests on oxides, the gap in r²SCAN with a U missed measured ones by 0.5 eV on average, and was about as often too wide as too narrow.", "r²SCAN+U can choose the wrong magnetic order, or give one to a crystal that really has none."], "caution": "Some of these results are doubtful; see the notes after them.", "structure": {"cell": {"a": 4.981, "c": 8.979}, "sites": [["Zn", "2b", 0, 0, 0], ["Mn", "2c", "1/3", "2/3", 0.25], ["Te", "2d", "2/3", "1/3", 0.25], ["O", "12i", 0.0042, 0.3584, 0.1342]], "relaxed_in": "r²SCAN+U (U = 1.7 eV on Mn)", "starting_structure": "a calculated one from the Alexandria database"}, "values": {"refractive_index_at_long_wavelengths": 2.17, "electronic_permittivity": 4.71, "refractive_index_at_589_nm": 2.25, "refractive_index_at_589_nm_by_polarisation": {"across c": 2.31, "along c": 2.12}, "birefringence_at_long_wavelengths": 0.172, "birefringence_at_589_nm": 0.195, "abbe_number": 20, "onset_of_direct_absorption_at_1_per_μm_eV": 4.02, "onset_above_band_gap_eV": 0.21, "onset_of_direct_absorption_at_10_per_μm_eV": 4.21, "direct_absorption_at_589_nm_per_μm": 0, "efficiency_of_an_ideal_solar_cell_0.5_μm_thick_by_direct_absorption_percent": 0.0}, "ground_state": {"method": "r²SCAN+U", "program": "dft", "energy_above_hull_meV_per_atom": 0, "magnetic_order": "antiferromagnetic"}, "notes_on_the_results": {"notes": ["Every transition is moved up by 1.29 eV, which makes the least direct gap 3.84 eV, as in HSE06. The band gap in HSE06 is 3.81 eV, and without phonons nothing is absorbed between the two.", "The transition across r²SCAN+U's least direct gap is forbidden or nearly so: its Kane energy 2|p|²/m is under 0.01 eV. The first transition at that point whose mean Kane energy is 1 eV or more lies 1.26 eV higher.", "Some polarisation reaches 1 per μm at 4.00 eV, and at 4.11 eV all of them do, a spread of 0.10 eV. By axis, it is first reached at 4.02 eV across c and 4.04 eV along c.", "Up to 11 eV, the mean ε₂, smoothed, has peaks of 5.0 at 5.0 eV and 6.2 at 6.3 eV.", "The order of its spins splits polarisations that the given structure makes alike, so the spread of the onsets is unsure, and the birefringence may owe something to that order."]}, "run_times": {"this_property": ["HSE06 single point with band energies (36 atoms, 20 k-points, bands at 6 k-points, spin-polarised): 82 s on 16 vCPUs (AMD EPYC).", "r²SCAN+U single point with independent-particle optics, 2 runs (36 atoms, 160 k-points, spin-polarised): 73 s (1 k-point for the optics, 72 empty bands) and 91 min (111 empty bands) on 16 vCPUs (AMD EPYC).", "Together these used 25 vCPU-hours."]}}